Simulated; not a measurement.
{"formula": "Ho2SbO2", "space_group": "I4/mmm", "property": "phonon-limited electrical resistivity", "method": {"name": "An attempt at harmonic phonons and their coupling to the electrons by linear response in r²SCAN, without spin–orbit coupling, and then at the Boltzmann equation, whose result our own script scales to the converged plasma energy", "program": "our DFT code", "known_error": "In our tests, several metals that have been made had an imaginary phonon in PBEsol, and of the 48 that didn't, three had one in r²SCAN."}, "notes": ["Our DFT code relaxed the crystal again in r²SCAN, where its volume is the same. Linear response gave its harmonic phonons and their coupling to the electrons, on a mesh that stands for a supercell 11 Å wide. The electrons' smearing of 0.4 eV, with which the phonons were calculated, can hide a weak charge-density wave. For the sums over the Fermi surface, the phonons and their coupling were interpolated onto a much denser mesh.", "The 4f moments of Ho, which would scatter the carriers too, are left out.", "The remaining notes are on the crystal's structure and ground state.", "Ho is calculated as trivalent, with its 4f electrons held in the core, so their moment and levels are left out. Its PAW file is pslibrary's, regenerated with an added f projector that was set by agreement with VASP.", "The ground state's values with spin–orbit coupling are our DFT code's without it, plus the changes that VASP finds in r²SCAN, since our DFT code can't add it with our PAW files that hold 4f electrons in the core."], "caution": "Some of these results are doubtful; see the notes after them.", "structure": {"cell": {"a": 3.81, "c": 13.201}, "sites": [["Ho", "4e", 0, 0, 0.3337], ["Sb", "2a", 0, 0, 0], ["O", "4d", 0, 0.5, 0.25]], "relaxed_in": "r²SCAN", "starting_structure": "a calculated one from the Materials Project"}, "values": {"resistivity_300K_microohm_cm": null}, "ground_state": {"method": "r²SCAN", "program": "our DFT code", "energy_above_hull_meV_per_atom": 0, "magnetic_order_without_4f_moments": "none"}, "notes_on_the_results": {"notes": ["No value is given. In r²SCAN it has an imaginary harmonic phonon, of 4.1i meV at q = (0.2, 0.2, 0) in the reciprocal axes of the cell that is given. The crystal may distort, or be held by its atoms' own motion, or the functional may be wrong. A mode this small can also come from too few k-points. In that phonon, Sb has 92% of the atoms' mean square displacement. That displacement is 100% in the plane of a and b. Of the mean square motion between Sb and its nearest neighbours (Sb, O and Ho), 29% is along the bonds and the rest across them. There were 2 runs, in which the phonons' mesh, the k-points and the Fermi surface's mesh stood for supercells of the following widths. At 11, 34 and 84 Å, some phonons came out imaginary between the calculated wavevectors, and λ was 0.65. At 13, 40 and 106 Å, a calculated phonon was imaginary, at 4.1i meV. The last run that gave numbers is the one at 11, 34 and 84 Å.", "The run's numbers follow all the same. They may be far off.", "By the Boltzmann equation, phonons give a perfect crystal 47.9 μΩ cm at 300 K, as the inverse of its mean conductivity. It is 32.0 in the plane of a and b, and 7104 along c.", "Carriers, in r²SCAN: a plasma energy of 4.85 eV, 0.12 states per eV per atom at the Fermi level, and a root mean square speed of 1.18 × 10⁶ m/s. The plasma energy is a root mean square over directions. It is 5.94 in the plane of a and b, and 0.322 along c.", "Scattering: λ = 0.65, and λ_tr = 0.99 with each collision counted by how much it turns the current. Half of λ_tr comes from phonons under 5.5 meV. The lifetime, by Drude's formula, is 4.34 fs.", "In μΩ cm, the resistivity is 1207 λ_tr over the square of the plasma energy in eV, times 0.99 for how fully 300 K excites the phonons, and times 0.95 for the rest: the current favours the states that scatter least, and the bands change within kT of the Fermi level. With only the temperature and the phonons' excitation changed, as in Ziman's formula, it rises by 0.337% per K at 300 K, and falls to 11.5 μΩ cm at 77 K, where that formula errs high. Half of the resistivity at 77 K comes from phonons under 5.4 meV.", "The mean free path, weighted by the current, is 5.58 nm. A square wire 8 nm wide along a, the best of three directions at right angles, would have 36.7 μΩ cm, if its walls scatter every electron diffusely. Wires in other directions may differ: in our two tests on cubic metals, they gave up to 7% more in NiAl, and about twice as much in ReO₃.", "By Drude's formula, the resistivity is scaled from the plasma energy on the Fermi surface's mesh to the converged one. The mean free path isn't scaled, and its change with the mesh isn't given. With an eighth of the points on the mesh for the Fermi surface, the resistivity comes out 5% lower, and changes by up to 5% along single directions, and the wire's differs by 5%. That is usually mostly the coarser mesh's own error, and no error bar. The full mesh's density of states is within 3% of the converged one. These numbers are from the run at 11, 34 and 84 Å. The phonons were calculated directly at none of the wavevectors that would double the primitive cell, so an instability there could be missed. The usual correction of the interpolated phonons, from a finer mesh of k-points, couldn't be had, so they are interpolated plainly, which can put λ a fifth or more off."]}, "run_times": {"this_property": ["Our DFT code, r²SCAN single point, 2 runs (5 atoms): 4 s (100 k-points) and 8 s (972 k-points) on 4 vCPUs (Intel Xeon).", "Our DFT code, r²SCAN relaxation (5 atoms, 400 k-points, 2 steps): 7 s on 4 vCPUs (Intel Xeon).", "Our DFT code, r²SCAN DFPT electron–phonon coupling with its ground state, Boltzmann resistivity and Eliashberg equations (5 atoms, 9×9×9 k-mesh, 3×3×3 q-mesh, 22×22×22 fine k- and q-mesh): 15 min on 60 vCPUs (AMD EPYC).", "Our DFT code, r²SCAN DFPT electron–phonon coupling with its ground state, Boltzmann resistivity and Eliashberg equations, stopped early after an imaginary phonon (5 atoms, 675 k-points, 25-point q-mesh): 1.7 min on 60 vCPUs (AMD EPYC).", "Together these used 17 vCPU-hours."]}}